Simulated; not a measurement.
{"formula": "MgGa2S4", "space_group": "C2/c", "property": "electric field gradients and quadrupole couplings", "method": {"name": "r²SCAN", "program": "our DFT code", "known_error": "In our tests on 74 crystals, 83 quadrupole couplings of various elements lay typically 10% from the measured ones, and within 25% four times in five, though small ones can be far off."}, "notes": ["The gradients are for atoms at rest. Vzz is the tensor's principal value of largest size. A coupling is the size of eQVzz/h, for the isotope's tabulated quadrupole moment Q (Stone, IAEA, INDC(NDS)-0833, 2021). A site's number counts its element's sites in the structure's order.", "The remaining notes are on the crystal's structure and ground state.", "The gap in r²SCAN is typically 20 to 30% too narrow, by our tests."], "caution": "The crystal's structure or ground state is in some doubt; see the notes after the results.", "structure": {"cell": {"a": 12.861, "b": 22.63, "c": 6.411, "beta": 108.52}, "sites": [["Mg", "4e", 0, 0.044, 0.25], ["Mg", "4e", 0, 0.2188, 0.25], ["Mg", "4e", 0, 0.8699, 0.25], ["Ga", "8f", 0.1859, 0.2996, 0.8546], ["Ga", "8f", 0.2107, 0.3748, 0.3838], ["Ga", "8f", 0.215, 0.4597, 0.8849], ["S", "8f", 0.1061, 0.0442, 0.9802], ["S", "8f", 0.1078, 0.1325, 0.4803], ["S", "8f", 0.117, 0.3025, 0.4894], ["S", "8f", 0.1281, 0.217, 0.9959], ["S", "8f", 0.13, 0.3821, 0.0029], ["S", "8f", 0.1384, 0.4594, 0.5022]], "relaxed_in": "r²SCAN", "starting_structure": "a calculated one from the Materials Project"}, "values": {"sites": {"Mg1": {"Vzz_1e21_V_per_m2": -0.75, "asymmetry": 0.69, "isotope": "25Mg", "quadrupole_coupling_size_MHz": 3.61, "highest_NQR_line_MHz": 1.0}, "Mg2": {"Vzz_1e21_V_per_m2": 0.61, "asymmetry": 0.22, "isotope": "25Mg", "quadrupole_coupling_size_MHz": 2.93, "highest_NQR_line_MHz": 0.869}, "Mg3": {"Vzz_1e21_V_per_m2": -1.03, "asymmetry": 0.21, "isotope": "25Mg", "quadrupole_coupling_size_MHz": 4.96, "highest_NQR_line_MHz": 1.47}, "Ga1": {"Vzz_1e21_V_per_m2": -3.96, "asymmetry": 0.4, "Vzz_axis": "towards a neighbouring S", "isotope": "69Ga", "quadrupole_coupling_size_MHz": 16.4, "highest_NQR_line_MHz": 8.41}, "Ga2": {"Vzz_1e21_V_per_m2": -5.71, "asymmetry": 0.69, "Vzz_axis": "at 14° to its shortest bond (to S)", "isotope": "69Ga", "quadrupole_coupling_size_MHz": 23.6, "highest_NQR_line_MHz": 12.7}, "Ga3": {"Vzz_1e21_V_per_m2": -6.22, "asymmetry": 0.06, "Vzz_axis": "towards a neighbouring S", "isotope": "69Ga", "quadrupole_coupling_size_MHz": 25.7, "highest_NQR_line_MHz": 12.9}, "S1": {"Vzz_1e21_V_per_m2": 10.9, "asymmetry": 0.15, "isotope": "33S", "quadrupole_coupling_size_MHz": 18.4, "highest_NQR_line_MHz": 9.22}, "S2": {"Vzz_1e21_V_per_m2": 11.4, "asymmetry": 0.06, "isotope": "33S", "quadrupole_coupling_size_MHz": 19.1, "highest_NQR_line_MHz": 9.54}, "S3": {"Vzz_1e21_V_per_m2": -14.6, "asymmetry": 0.43, "isotope": "33S", "quadrupole_coupling_size_MHz": 24.4, "highest_NQR_line_MHz": 12.6}, "S4": {"Vzz_1e21_V_per_m2": -10.4, "asymmetry": 0.17, "isotope": "33S", "quadrupole_coupling_size_MHz": 17.5, "highest_NQR_line_MHz": 8.81}, "S5": {"Vzz_1e21_V_per_m2": -9.03, "asymmetry": 0.15, "isotope": "33S", "quadrupole_coupling_size_MHz": 15.2, "highest_NQR_line_MHz": 7.61}, "S6": {"Vzz_1e21_V_per_m2": -8.98, "asymmetry": 0.21, "isotope": "33S", "quadrupole_coupling_size_MHz": 15.1, "highest_NQR_line_MHz": 7.59}}}, "ground_state": {"method": "r²SCAN", "program": "our DFT code", "energy_above_hull_meV_per_atom": 0, "magnetic_order": "none"}, "notes_on_the_results": {"notes": ["By Löwdin's projections, Ga1's p orbital along the axis of Vzz holds 0.56 electrons, and the two across it 0.54 each on average; Ga2's p orbital along the axis of Vzz holds 0.58 electrons, and the two across it 0.53 each on average; Ga3's p orbital along the axis of Vzz holds 0.58 electrons, and the two across it 0.54 each on average. These counts move charge from anions to cations, so they compare only between sites with like neighbours, and to about 0.03 electron. In our tests an imbalance of under 0.2 electron followed the gradient poorly.", "The remaining notes are on the crystal's structure and ground state.", "Only estimates put some other structures of this formula higher, so one may still be lower. They rest partly on a stored DFT result in ABINIT's r²SCAN, shifted by a fit to the scale of our DFT code's r²SCAN, and partly on a structure that a learned potential relaxed, and DFT didn't."]}, "run_times": {"this_property": ["Our DFT code, r²SCAN single point with electric field gradients (42 atoms, 45 k-points): 21 s on 16 vCPUs (AMD EPYC).", "Our DFT code, r²SCAN single point (42 atoms, 45 k-points): 18 s on 16 vCPUs (AMD EPYC).", "Together these used 10 vCPU-minutes."]}}